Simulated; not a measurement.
{"formula": "SrCa2", "space_group": "P-3m1", "property": "a calculation that gave no result", "of": {"calculation": "the spins' linear response", "settings": {"transition": "Curie", "functional": "r2SCAN"}}, "method": {"name": "the spins' linear response, for the crystal as relaxed in r²SCAN", "program": "dft"}, "caution": "The crystal's structure or ground state is in some doubt; see the notes after the results.", "structure": {"cell": {"a": 4.067, "c": 9.914}, "sites": [["Sr", "1a", 0, 0, 0], ["Ca", "2d", "1/3", "2/3", 0.3409]], "relaxed_in": "r²SCAN", "starting_structure": "a calculated one from the Alexandria database"}, "ground_state": {"method": "r²SCAN", "program": "dft", "energy_above_hull_meV_per_atom": 30, "magnetic_order": "ferromagnetic", "kind_of_order_is_decided_in_this_method": false}, "notes_on_the_results": {"notes": ["The calculation in r²SCAN gave no ordering temperature. In this calculation the moments die, so there is nothing to couple.", "The remaining notes are on the crystal's structure and ground state.", "Another structure of this formula, one built by analogy in space group P-62m, lies 29 meV per atom below the crystal.", "The magnetic order is undecided, since a rougher run with opposed spins, which are slight within the atomic spheres, ended near or below parallel spins and wasn't followed up. DFT often gives a metal weak moments that the real one lacks, so this one's may not be real."]}, "run_times": {"this_calculation": ["r²SCAN single point (3 atoms, 144 k-points, spin-polarised, light settings): 8 s on 4 vCPUs (Intel Xeon)."]}}